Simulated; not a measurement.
{"material": "amorphous Ti₁O₁.₇₁N₀.₁₉ on InAs", "family": "amorphous insulators on silicon, germanium and other cubic channels", "design": {"channel": "InAs", "host": "Ti", "guest": null, "share": 0.4, "nitrogen": 0.1}, "what": "one periodic stack of amorphous Ti₁O₁.₇₁N₀.₁₉ and InAs(001), with two interfaces", "formula": "In48Ti55As40N12O104", "method": "A stack is periodic, with two abrupt interfaces on InAs(001), and has no native oxide, interlayer, hydrogen or fixed charge. Both of the channel's faces end in In. The insulator has just enough extra anions to take the electrons of the faces' cut bonds. The insulator was melted and quenched between the faces by the learned potential PET-MAD, with every mass set to 25 u, under restraints that keep the channel whole, its back bonds free of anions, the anions apart and the film unpolarised. Then r²SCAN relaxed it for up to about eight steps at one k-point, with the channel's inner planes held, and lined up the two sides by the potentials at their atoms. The insulator's edges are medians over 6 cells of the glass alone, which PET-MAD quenched and r²SCAN relaxed. They are from PBE0 with 1/ε∞ of exact exchange, in one snapshot of PET-MAD's zero-point and 300 K vibrations. The channel's edges are HSE06's at r²SCAN's lattice, with the valence edge raised as spin–orbit coupling raises r²SCAN's. The code is our DFT code, but for the channel's lattice and spin–orbit shift and the glass's ε∞, which are VASP's.", "check_against_measurements": {"summary": "This method failed its check, against internal photoemission from one group on 12 channels and photoemission from seven groups on silicon. Between channels, a change in the insulator's conduction edge over the channel's valence edge was 0.68 eV off (root mean square), where 0.5 was allowed and predicting no change gives 0.70. A change of insulator was 0.69 eV off for electrons, against 0.64, and 0.87 for holes, against 0.92. Without silica, both were about twice as far off as predicting no change. Against internal photoemission, the conduction edges of insulators other than silica lay 0.5 eV too low on silicon, on average, and 0.5 eV too high on germanium. Barriers for holes were 0.7 eV too high on average, and Al₂O₃'s and HfO₂'s on silicon 0.9 to 2.3 eV too high. Nine of the alloy channels weren't compared, SiGe among them. The channel's gap, which the barrier for electrons subtracts, is unchecked, as are the density, the permittivity and the bonds.", "properties": {}}, "caveats": ["The potential feels no long-range field, and it sets where the ions near the interface end up, and so the interface's dipole. Melting eight pairs again in r²SCAN moved their mean barriers by up to 0.7 eV, and the standard errors leave that out.", "A stack has a gap if r²SCAN gives it over 0.3 eV at its one k-point. The others are averaged in, and the mean is unsound if they are the majority.", "By our own rule, a cell is partly crystallised if its cations' strongest Bragg peak is over half a perfect crystal's. Glassy ones have 0.15 to 0.4 of it, and some lie between.", "The hybrid's gaps of these glasses can miss those of real films by about 2 eV either way. Silica's is 9.9 eV against a measured 8.9 (Afanas'ev and Stesmans, 2000)."], "this_stack": {"electron_barrier_ev": 1.815, "hole_barrier_ev": 1.86, "r2scan_gap_at_one_k_point_ev": 1.234}, "mean_of_all_stacks": {"electron_barrier_ev": 1.742, "hole_barrier_ev": 1.933, "percent_with_a_gap": 100.0}, "partly_crystallised": false, "strongest_bragg_peak_of_the_cations": 0.164, "mean_atom_of_the_channel_faces": {"bonds_to_insulator_anions": 2.562, "bonds_to_insulator_cations": 0.312, "bonds_along_the_face": 0.0, "share_with_under_four_bonds": 0.0}, "largest_force_left_ev_angstrom": 0.577, "quench_ps": 13.8, "structure_from_learned_potential": {"lattice_angstrom": [[12.219, 0.0, 0.0], [0.0, 12.219, 0.0], [0.0, 0.0, 32.747]], "sites_fractional": [["In", 0.9971, 0.9993, 0.4562], ["In", 0.2504, 0.2852, 0.4726], ["In", 0.9517, 0.4903, 0.4724], ["In", 0.2386, 0.7697, 0.4656], ["In", 0.4291, 0.9951, 0.475], ["In", 0.7704, 0.2501, 0.4693], ["In", 0.4998, 0.4933, 0.4782], ["In", 0.7604, 0.7725, 0.4508], ["As", 0.1107, 0.3909, 0.4254], ["As", 0.3625, 0.1416, 0.422], ["As", 0.1312, 0.8842, 0.4122], ["As", 0.3761, 0.6296, 0.4277], ["As", 0.6244, 0.3735, 0.4244], ["As", 0.8736, 0.1314, 0.4148], ["As", 0.6012, 0.8911, 0.4244], ["As", 0.8718, 0.6199, 0.4146], ["In", 0.0069, 0.2584, 0.373], ["In", 0.2601, 0.0121, 0.3707], ["In", 0.0013, 0.7493, 0.3712], ["In", 0.2501, 0.5049, 0.3767], ["In", 0.5031, 0.2516, 0.3751], ["In", 0.7418, 0.9978, 0.3733], ["In", 0.4978, 0.7497, 0.3753], ["In", 0.7406, 0.4913, 0.3726], ["As", 0.125, 0.125, 0.3265], ["As", 0.375, 0.375, 0.3265], ["As", 0.125, 0.625, 0.3265], ["As", 0.375, 0.875, 0.3265], ["As", 0.625, 0.125, 0.3265], ["As", 0.875, 0.375, 0.3265], ["As", 0.625, 0.625, 0.3265], ["As", 0.875, 0.875, 0.3265], ["In", 0.0, 0.0, 0.2798], ["In", 0.25, 0.25, 0.2798], ["In", 0.0, 0.5, 0.2798], ["In", 0.25, 0.75, 0.2798], ["In", 0.5, 0.0, 0.2798], ["In", 0.75, 0.25, 0.2798], ["In", 0.5, 0.5, 0.2798], ["In", 0.75, 0.75, 0.2798], ["As", 0.125, 0.375, 0.2332], ["As", 0.375, 0.125, 0.2332], ["As", 0.125, 0.875, 0.2332], ["As", 0.375, 0.625, 0.2332], ["As", 0.625, 0.375, 0.2332], ["As", 0.875, 0.125, 0.2332], ["As", 0.625, 0.875, 0.2332], ["As", 0.875, 0.625, 0.2332], ["In", 0.0, 0.25, 0.1866], ["In", 0.25, 0.0, 0.1866], ["In", 0.0, 0.75, 0.1866], ["In", 0.25, 0.5, 0.1866], ["In", 0.5, 0.25, 0.1866], ["In", 0.75, 0.0, 0.1866], ["In", 0.5, 0.75, 0.1866], ["In", 0.75, 0.5, 0.1866], ["As", 0.125, 0.125, 0.1399], ["As", 0.375, 0.375, 0.1399], ["As", 0.125, 0.625, 0.1399], ["As", 0.375, 0.875, 0.1399], ["As", 0.625, 0.125, 0.1399], ["As", 0.875, 0.375, 0.1399], ["As", 0.625, 0.625, 0.1399], ["As", 0.875, 0.875, 0.1399], ["In", 0.9984, 0.0002, 0.0927], ["In", 0.2567, 0.2458, 0.0923], ["In", 0.0009, 0.4982, 0.0931], ["In", 0.2397, 0.7612, 0.0932], ["In", 0.4937, 0.0053, 0.0915], ["In", 0.7444, 0.2565, 0.0961], ["In", 0.4943, 0.502, 0.094], ["In", 0.7469, 0.7577, 0.0926], ["As", 0.1316, 0.3751, 0.0452], ["As", 0.354, 0.1058, 0.0418], ["As", 0.1132, 0.8767, 0.0413], ["As", 0.3669, 0.6331, 0.05], ["As", 0.604, 0.3585, 0.0501], ["As", 0.8743, 0.139, 0.0496], ["As", 0.6292, 0.8926, 0.041], ["As", 0.8657, 0.6205, 0.0503], ["In", 0.0126, 0.2382, 0.0013], ["In", 0.2238, 0.9789, 0.9813], ["In", 0.9967, 0.7266, 0.0018], ["In", 0.2395, 0.5214, 0.0009], ["In", 0.4927, 0.221, 0.9993], ["In", 0.7406, 0.0486, 0.9975], ["In", 0.5073, 0.7424, 0.0059], ["In", 0.7308, 0.4896, 0.0102], ["Ti", 0.1183, 0.1264, 0.5438], ["O", 0.1121, 0.6269, 0.9716], ["Ti", 0.2955, 0.709, 0.7011], ["O", 0.4545, 0.1073, 0.8685], ["O", 0.2336, 0.7739, 0.8256], ["O", 0.7253, 0.7407, 0.5924], ["N", 0.8394, 0.3864, 0.5021], ["Ti", 0.0697, 0.0747, 0.839], ["Ti", 0.2089, 0.8599, 0.5493], ["O", 0.6292, 0.5185, 0.524], ["O", 0.95, 0.0896, 0.7993], ["O", 0.6118, 0.5899, 0.8966], ["O", 0.1819, 0.5462, 0.8579], ["Ti", 0.8816, 0.0805, 0.6485], ["Ti", 0.6035, 0.2726, 0.7401], ["O", 0.1712, 0.1801, 0.716], ["Ti", 0.6921, 0.2183, 0.6343], ["O", 0.3284, 0.2376, 0.6648], ["O", 0.3346, 0.8404, 0.9752], ["O", 0.3355, 0.0595, 0.945], ["O", 0.0254, 0.4908, 0.9023], ["Ti", 0.2907, 0.6398, 0.8364], ["O", 0.9091, 0.8515, 0.471], ["O", 0.4767, 0.2065, 0.7226], ["N", 0.2542, 0.7059, 0.9027], ["O", 0.6834, 0.2731, 0.6915], ["Ti", 0.4375, 0.6882, 0.5689], ["O", 0.0586, 0.1021, 0.6387], ["O", 0.6311, 0.4133, 0.9502], ["Ti", 0.7061, 0.644, 0.5484], ["O", 0.8699, 0.431, 0.9809], ["O", 0.1599, 0.9961, 0.5697], ["O", 0.5515, 0.1847, 0.7922], ["O", 0.3446, 0.8918, 0.8852], ["O", 0.9274, 0.912, 0.8872], ["Ti", 0.0682, 0.4396, 0.8492], ["O", 0.0261, 0.2446, 0.5602], ["O", 0.3703, 0.8367, 0.6753], ["Ti", 0.1687, 0.6612, 0.6049], ["O", 0.2476, 0.023, 0.6467], ["O", 0.2542, 0.8325, 0.7415], ["Ti", 0.1527, 0.8568, 0.7821], ["O", 0.9341, 0.4265, 0.8256], ["Ti", 0.4335, 0.4861, 0.7173], ["O", 0.4843, 0.6492, 0.6187], ["O", 0.9795, 0.6074, 0.5222], ["O", 0.6673, 0.7915, 0.7827], ["Ti", 0.8327, 0.2537, 0.7146], ["O", 0.5645, 0.7473, 0.5437], ["O", 0.4064, 0.5761, 0.535], ["O", 0.0118, 0.6449, 0.6102], ["O", 0.4893, 0.4014, 0.82], ["O", 0.762, 0.3155, 0.589], ["Ti", 0.9575, 0.5521, 0.5749], ["O", 0.3226, 0.8864, 0.5054], ["N", 0.5893, 0.9851, 0.7402], ["Ti", 0.8605, 0.0166, 0.5459], ["Ti", 0.1994, 0.4786, 0.7591], ["O", 0.8187, 0.3966, 0.7362], ["O", 0.3687, 0.3969, 0.4946], ["O", 0.9627, 0.7503, 0.7054], ["O", 0.9933, 0.0546, 0.5164], ["Ti", 0.9121, 0.7726, 0.8979], ["N", 0.2083, 0.1328, 0.872], ["O", 0.1973, 0.1389, 0.4998], ["O", 0.1299, 0.3258, 0.6394], ["O", 0.6006, 0.2738, 0.8739], ["Ti", 0.4476, 0.9629, 0.8525], ["N", 0.1783, 0.5205, 0.5777], ["O", 0.737, 0.0776, 0.6568], ["O", 0.2354, 0.4834, 0.9368], ["O", 0.9486, 0.9325, 0.6537], ["O", 0.4372, 0.4516, 0.6654], ["O", 0.0116, 0.3019, 0.9423], ["O", 0.5572, 0.2925, 0.631], ["Ti", 0.3679, 0.7849, 0.9269], ["O", 0.5521, 0.4125, 0.7397], ["Ti", 0.1869, 0.1894, 0.6416], ["O", 0.3451, 0.0485, 0.7259], ["O", 0.762, 0.9779, 0.813], ["O", 0.9983, 0.1127, 0.8888], ["Ti", 0.0547, 0.1351, 0.7476], ["Ti", 0.8241, 0.0579, 0.7689], ["O", 0.44, 0.6411, 0.84], ["O", 0.7971, 0.2958, 0.9167], ["Ti", 0.4776, 0.0658, 0.7586], ["O", 0.9267, 0.0948, 0.7155], ["N", 0.8692, 0.2408, 0.6528], ["O", 0.0895, 0.1044, 0.9624], ["O", 0.8255, 0.9181, 0.7331], ["O", 0.7751, 0.1066, 0.5094], ["N", 0.8766, 0.1045, 0.5903], ["O", 0.1312, 0.8925, 0.6826], ["Ti", 0.9021, 0.2649, 0.5979], ["O", 0.6209, 0.7802, 0.6909], ["O", 0.2373, 0.6577, 0.6519], ["O", 0.5297, 0.8584, 0.6186], ["O", 0.416, 0.978, 0.8007], ["Ti", 0.0429, 0.6545, 0.7377], ["O", 0.474, 0.6911, 0.944], ["Ti", 0.9714, 0.8963, 0.7073], ["Ti", 0.4213, 0.3316, 0.6343], ["Ti", 0.7383, 0.5951, 0.8691], ["O", 0.1218, 0.9354, 0.8353], ["O", 0.6453, 0.2745, 0.5216], ["Ti", 0.5278, 0.5235, 0.8481], ["O", 0.9185, 0.8695, 0.5546], ["O", 0.365, 0.3806, 0.586], ["O", 0.1021, 0.3075, 0.8683], ["O", 0.1833, 0.6224, 0.7258], ["O", 0.9767, 0.4121, 0.5926], ["N", 0.4258, 0.6431, 0.7066], ["Ti", 0.14, 0.59, 0.9163], ["Ti", 0.3028, 0.4582, 0.5459], ["O", 0.0539, 0.7493, 0.7808], ["O", 0.35, 0.2962, 0.8663], ["O", 0.6413, 0.1663, 0.9676], ["N", 0.7518, 0.1844, 0.7568], ["Ti", 0.2794, 0.9479, 0.6941], ["O", 0.1366, 0.1558, 0.7979], ["Ti", 0.1701, 0.8258, 0.8812], ["O", 0.6112, 0.6014, 0.9902], ["O", 0.2974, 0.742, 0.5728], ["Ti", 0.3429, 0.1551, 0.9059], ["O", 0.6703, 0.5346, 0.8265], ["O", 0.8267, 0.5275, 0.9029], ["O", 0.5782, 0.8919, 0.8581], ["Ti", 0.9862, 0.0046, 0.9284], ["O", 0.5176, 0.0599, 0.5206], ["O", 0.2917, 0.565, 0.7883], ["Ti", 0.3581, 0.3861, 0.9264], ["Ti", 0.1082, 0.9528, 0.6308], ["O", 0.2103, 0.2034, 0.587], ["Ti", 0.3168, 0.2386, 0.726], ["Ti", 0.1173, 0.2117, 0.9146], ["Ti", 0.8966, 0.4059, 0.9293], ["O", 0.7074, 0.9623, 0.556], ["N", 0.032, 0.5122, 0.7546], ["O", 0.0524, 0.7218, 0.886], ["N", 0.1154, 0.792, 0.5134], ["O", 0.1318, 0.821, 0.6014], ["O", 0.6259, 0.1367, 0.5931], ["O", 0.7854, 0.7448, 0.8627], ["O", 0.9019, 0.7634, 0.951], ["O", 0.1913, 0.3601, 0.5292], ["Ti", 0.6748, 0.8668, 0.7329], ["O", 0.3336, 0.226, 0.7871], ["N", 0.3011, 0.3947, 0.7296], ["Ti", 0.6347, 0.8494, 0.5803], ["O", 0.4187, 0.4592, 0.9725], ["O", 0.1654, 0.3836, 0.8031], ["O", 0.2454, 0.2666, 0.9354], ["Ti", 0.4923, 0.2589, 0.836], ["O", 0.4484, 0.4754, 0.8968], ["Ti", 0.501, 0.7548, 0.6608], ["Ti", 0.957, 0.7749, 0.517], ["Ti", 0.2356, 0.2527, 0.8286], ["Ti", 0.6382, 0.1188, 0.5402], ["Ti", 0.7013, 0.8553, 0.8298], ["Ti", 0.6536, 0.2801, 0.9256], ["Ti", 0.9352, 0.4044, 0.7693], ["Ti", 0.727, 0.3966, 0.539], ["O", 0.0716, 0.9642, 0.7511], ["O", 0.1245, 0.9104, 0.9264], ["O", 0.4516, 0.2619, 0.9383], ["O", 0.8701, 0.0161, 0.959], ["O", 0.9819, 0.2733, 0.7481], ["O", 0.7862, 0.71, 0.5107], ["Ti", 0.1253, 0.3565, 0.5836], ["O", 0.8009, 0.5383, 0.5693], ["Ti", 0.5359, 0.537, 0.9464]]}, "structure_after_r2scan": {"lattice_angstrom": [[12.219, 0.0, 0.0], [0.0, 12.219, 0.0], [0.0, 0.0, 32.747]], "sites_fractional": [["In", 0.0037, 0.988, 0.4566], ["In", 0.2575, 0.2661, 0.4721], ["In", 0.9561, 0.4813, 0.4723], ["In", 0.2476, 0.7575, 0.466], ["In", 0.3986, 0.0116, 0.4836], ["In", 0.783, 0.2365, 0.4694], ["In", 0.5101, 0.4797, 0.4777], ["In", 0.7657, 0.7676, 0.4524], ["As", 0.116, 0.3815, 0.427], ["As", 0.3697, 0.1361, 0.4197], ["As", 0.1394, 0.8757, 0.4131], ["As", 0.3851, 0.6215, 0.428], ["As", 0.6354, 0.3665, 0.4244], ["As", 0.8815, 0.1208, 0.4139], ["As", 0.6098, 0.8887, 0.4256], ["As", 0.8767, 0.6155, 0.4153], ["In", 0.0072, 0.2572, 0.3734], ["In", 0.2587, 0.0094, 0.3706], ["In", 0.0018, 0.7489, 0.372], ["In", 0.251, 0.5026, 0.3779], ["In", 0.5079, 0.2552, 0.3747], ["In", 0.741, 0.9932, 0.3737], ["In", 0.5031, 0.7515, 0.3763], ["In", 0.7425, 0.4927, 0.3728], ["As", 0.125, 0.125, 0.3265], ["As", 0.375, 0.375, 0.3265], ["As", 0.125, 0.625, 0.3265], ["As", 0.375, 0.875, 0.3265], ["As", 0.625, 0.125, 0.3265], ["As", 0.875, 0.375, 0.3265], ["As", 0.625, 0.625, 0.3265], ["As", 0.875, 0.875, 0.3265], ["In", 0.0, 0.0, 0.2798], ["In", 0.25, 0.25, 0.2798], ["In", 0.0, 0.5, 0.2798], ["In", 0.25, 0.75, 0.2798], ["In", 0.5, 0.0, 0.2798], ["In", 0.75, 0.25, 0.2798], ["In", 0.5, 0.5, 0.2798], ["In", 0.75, 0.75, 0.2798], ["As", 0.125, 0.375, 0.2332], ["As", 0.375, 0.125, 0.2332], ["As", 0.125, 0.875, 0.2332], ["As", 0.375, 0.625, 0.2332], ["As", 0.625, 0.375, 0.2332], ["As", 0.875, 0.125, 0.2332], ["As", 0.625, 0.875, 0.2332], ["As", 0.875, 0.625, 0.2332], ["In", 0.0, 0.25, 0.1866], ["In", 0.25, 0.0, 0.1866], ["In", 0.0, 0.75, 0.1866], ["In", 0.25, 0.5, 0.1866], ["In", 0.5, 0.25, 0.1866], ["In", 0.75, 0.0, 0.1866], ["In", 0.5, 0.75, 0.1866], ["In", 0.75, 0.5, 0.1866], ["As", 0.125, 0.125, 0.1399], ["As", 0.375, 0.375, 0.1399], ["As", 0.125, 0.625, 0.1399], ["As", 0.375, 0.875, 0.1399], ["As", 0.625, 0.125, 0.1399], ["As", 0.875, 0.375, 0.1399], ["As", 0.625, 0.625, 0.1399], ["As", 0.875, 0.875, 0.1399], ["In", 0.0012, 0.9985, 0.0914], ["In", 0.2595, 0.2406, 0.0916], ["In", 0.0021, 0.4981, 0.0944], ["In", 0.2434, 0.7574, 0.0931], ["In", 0.4969, 0.0024, 0.0896], ["In", 0.7501, 0.2488, 0.0951], ["In", 0.5001, 0.497, 0.094], ["In", 0.7472, 0.7566, 0.091], ["As", 0.1357, 0.3791, 0.0474], ["As", 0.3592, 0.1052, 0.0397], ["As", 0.1185, 0.871, 0.0409], ["As", 0.3719, 0.6277, 0.0512], ["As", 0.6127, 0.3563, 0.0495], ["As", 0.8758, 0.1329, 0.0458], ["As", 0.6304, 0.887, 0.0373], ["As", 0.8665, 0.6143, 0.0496], ["In", 0.9844, 0.2818, 0.0051], ["In", 0.2329, 0.9633, 0.9801], ["In", 0.0115, 0.7106, 0.0038], ["In", 0.257, 0.509, 0.0008], ["In", 0.5038, 0.2235, 0.9986], ["In", 0.749, 0.0371, 0.9913], ["In", 0.4973, 0.74, 0.0026], ["In", 0.7332, 0.4874, 0.0064], ["Ti", 0.1439, 0.1056, 0.547], ["O", 0.1217, 0.6095, 0.9719], ["Ti", 0.3102, 0.682, 0.702], ["O", 0.4612, 0.0992, 0.8671], ["O", 0.1916, 0.7386, 0.8235], ["O", 0.7319, 0.7284, 0.5919], ["N", 0.8495, 0.3729, 0.5028], ["Ti", 0.0835, 0.0584, 0.8367], ["Ti", 0.2139, 0.8373, 0.5507], ["O", 0.6421, 0.5014, 0.524], ["O", 0.9744, 0.0621, 0.791], ["O", 0.6082, 0.5799, 0.898], ["O", 0.1949, 0.5127, 0.8606], ["Ti", 0.901, 0.0549, 0.6483], ["Ti", 0.6243, 0.2541, 0.7387], ["O", 0.1919, 0.1682, 0.7152], ["Ti", 0.7103, 0.1901, 0.6339], ["O", 0.3421, 0.2154, 0.6657], ["O", 0.3416, 0.8247, 0.9749], ["O", 0.3454, 0.0364, 0.9425], ["O", 0.0339, 0.4587, 0.9027], ["Ti", 0.2818, 0.6233, 0.839], ["O", 0.9139, 0.844, 0.4733], ["O", 0.4943, 0.1881, 0.7231], ["N", 0.2416, 0.6911, 0.8981], ["O", 0.7056, 0.2533, 0.6904], ["Ti", 0.4482, 0.6649, 0.5674], ["O", 0.0707, 0.0733, 0.6415], ["O", 0.6361, 0.4039, 0.9498], ["Ti", 0.7145, 0.6275, 0.5487], ["O", 0.8775, 0.4136, 0.9804], ["O", 0.171, 0.9738, 0.5728], ["O", 0.5709, 0.1736, 0.7923], ["O", 0.3989, 0.8601, 0.8837], ["O", 0.9635, 0.8534, 0.8855], ["Ti", 0.0763, 0.4091, 0.8493], ["O", 0.046, 0.2198, 0.5613], ["O", 0.3753, 0.8156, 0.6795], ["Ti", 0.1919, 0.6295, 0.6038], ["O", 0.2462, 0.9901, 0.6568], ["O", 0.269, 0.7957, 0.746], ["Ti", 0.1542, 0.8357, 0.7777], ["O", 0.9419, 0.4029, 0.826], ["Ti", 0.4538, 0.4609, 0.7147], ["O", 0.4924, 0.6424, 0.6186], ["O", 0.9878, 0.5888, 0.5236], ["O", 0.6741, 0.7729, 0.7826], ["Ti", 0.8527, 0.2327, 0.7134], ["O", 0.5729, 0.73, 0.5426], ["O", 0.4263, 0.546, 0.5359], ["O", 0.0354, 0.615, 0.6086], ["O", 0.4808, 0.3898, 0.8182], ["O", 0.7759, 0.2945, 0.5888], ["Ti", 0.9604, 0.5314, 0.5754], ["O", 0.3251, 0.8725, 0.5079], ["N", 0.6217, 0.9747, 0.741], ["Ti", 0.8784, 0.9985, 0.5445], ["Ti", 0.2098, 0.4609, 0.7582], ["O", 0.8296, 0.3749, 0.7374], ["O", 0.379, 0.3782, 0.4909], ["O", 0.948, 0.6828, 0.6901], ["O", 0.0159, 0.0391, 0.517], ["Ti", 0.9057, 0.7188, 0.9033], ["N", 0.2153, 0.1084, 0.8697], ["O", 0.2402, 0.1116, 0.5048], ["O", 0.135, 0.3002, 0.6417], ["O", 0.5965, 0.2741, 0.8729], ["Ti", 0.4826, 0.9532, 0.8537], ["N", 0.2145, 0.4831, 0.5816], ["O", 0.7549, 0.0546, 0.6571], ["O", 0.2412, 0.4607, 0.9386], ["O", 0.9559, 0.9009, 0.6486], ["O", 0.4549, 0.4265, 0.662], ["O", 0.0054, 0.2753, 0.9419], ["O", 0.5688, 0.2492, 0.6353], ["Ti", 0.3571, 0.7664, 0.9239], ["O", 0.5753, 0.3926, 0.7388], ["Ti", 0.1954, 0.1658, 0.6467], ["O", 0.3697, 0.021, 0.7283], ["O", 0.8045, 0.9438, 0.8078], ["O", 0.9995, 0.0795, 0.8846], ["Ti", 0.0726, 0.117, 0.7458], ["Ti", 0.8436, 0.0308, 0.7615], ["O", 0.4324, 0.6227, 0.8411], ["O", 0.8014, 0.3051, 0.9075], ["Ti", 0.5032, 0.0477, 0.7594], ["O", 0.9413, 0.0765, 0.7137], ["N", 0.8901, 0.2179, 0.6515], ["O", 0.0954, 0.0657, 0.9548], ["O", 0.8411, 0.883, 0.7261], ["O", 0.7936, 0.0902, 0.5083], ["N", 0.8916, 0.0828, 0.5897], ["O", 0.1232, 0.8395, 0.6838], ["Ti", 0.9175, 0.2433, 0.5968], ["O", 0.6239, 0.7675, 0.6904], ["O", 0.2626, 0.634, 0.6494], ["O", 0.5404, 0.8552, 0.6178], ["O", 0.4532, 0.9555, 0.8011], ["Ti", 0.0474, 0.6217, 0.7276], ["O", 0.4518, 0.6634, 0.9438], ["Ti", 0.9677, 0.8249, 0.6977], ["Ti", 0.4383, 0.3012, 0.6337], ["Ti", 0.7315, 0.5799, 0.8705], ["O", 0.1186, 0.9152, 0.8314], ["O", 0.6591, 0.2554, 0.5202], ["Ti", 0.5212, 0.5058, 0.8488], ["O", 0.9324, 0.8507, 0.5559], ["O", 0.406, 0.338, 0.5809], ["O", 0.1002, 0.2741, 0.8666], ["O", 0.1887, 0.5887, 0.7187], ["O", 0.993, 0.3917, 0.5888], ["N", 0.4356, 0.6136, 0.7094], ["Ti", 0.1492, 0.5684, 0.9165], ["Ti", 0.3295, 0.4208, 0.5463], ["O", 0.0391, 0.7602, 0.7549], ["O", 0.3499, 0.283, 0.8683], ["O", 0.653, 0.1637, 0.9641], ["N", 0.7741, 0.1616, 0.7552], ["Ti", 0.2755, 0.9278, 0.7067], ["O", 0.1487, 0.1467, 0.796], ["Ti", 0.1228, 0.7992, 0.8768], ["O", 0.6072, 0.5956, 0.9882], ["O", 0.306, 0.7133, 0.5683], ["Ti", 0.3439, 0.1341, 0.9042], ["O", 0.6678, 0.5138, 0.8287], ["O", 0.8426, 0.5448, 0.9066], ["O", 0.6217, 0.9052, 0.8594], ["Ti", 0.9935, 0.9723, 0.9245], ["O", 0.5282, 0.0442, 0.5192], ["O", 0.2826, 0.5547, 0.7883], ["Ti", 0.3564, 0.3601, 0.9241], ["Ti", 0.1173, 0.9189, 0.6347], ["O", 0.2275, 0.1786, 0.592], ["Ti", 0.3372, 0.2238, 0.7263], ["Ti", 0.1119, 0.1845, 0.9168], ["Ti", 0.9032, 0.4007, 0.9257], ["O", 0.7212, 0.9413, 0.5516], ["N", 0.0386, 0.4968, 0.7563], ["O", 0.0394, 0.6666, 0.8879], ["N", 0.1211, 0.7742, 0.5129], ["O", 0.1494, 0.7943, 0.6026], ["O", 0.6466, 0.1136, 0.5907], ["O", 0.7837, 0.7246, 0.8633], ["O", 0.9046, 0.7413, 0.9554], ["O", 0.2124, 0.3265, 0.5317], ["Ti", 0.6881, 0.8445, 0.7327], ["O", 0.3548, 0.2068, 0.791], ["N", 0.3212, 0.3755, 0.7307], ["Ti", 0.6429, 0.8361, 0.5781], ["O", 0.4204, 0.4366, 0.9746], ["O", 0.174, 0.365, 0.8029], ["O", 0.2423, 0.241, 0.9347], ["Ti", 0.4922, 0.2449, 0.8325], ["O", 0.4492, 0.4575, 0.8981], ["Ti", 0.5063, 0.7551, 0.6584], ["Ti", 0.9652, 0.7582, 0.5172], ["Ti", 0.2436, 0.2346, 0.8279], ["Ti", 0.6534, 0.0972, 0.5378], ["Ti", 0.7235, 0.8394, 0.8277], ["Ti", 0.6599, 0.2756, 0.9222], ["Ti", 0.9455, 0.3819, 0.7697], ["Ti", 0.7366, 0.3778, 0.5393], ["O", 0.1437, 0.966, 0.7469], ["O", 0.1395, 0.8801, 0.9232], ["O", 0.4525, 0.246, 0.9383], ["O", 0.8703, 0.985, 0.9516], ["O", 0.9999, 0.2578, 0.7452], ["O", 0.7952, 0.6916, 0.5106], ["Ti", 0.1432, 0.3349, 0.5858], ["O", 0.806, 0.5218, 0.572], ["Ti", 0.5274, 0.5218, 0.9477]]}, "definitions": "The barrier for holes is the channel's valence edge less the insulator's, and that for electrons is the insulator's conduction edge less the channel's. By our own rule, the glass's valence edge passes over one filled level for every 20 anions, which in oxides usually puts it 0.2 to 0.7 eV under the highest, and with nitrogen can put it further. Its conduction edge passes over up to as many empty levels that are spread over fewer than ten atoms.", "run_times": ["r²SCAN and HSE06 on the channel's crystal in our DFT code (8 atoms): 52 s on 16 vCPUs (AMD EPYC).", "melt, quench and vibrations of the glass with PET-MAD, 6 runs (105 atoms): 2,280 to 2,873 s each on 4 vCPUs (AMD EPYC).", "r²SCAN relaxation of the glass in our DFT code, 6 runs (105 atoms): 161 to 489 s each on 16 vCPUs (AMD EPYC).", "levels of the glass in our DFT code, once with HSE06 and twice with dielectric-dependent PBE0, 6 runs (105 atoms): 326 to 529 s each on 16 vCPUs (AMD EPYC, Intel Xeon).", "melt and quench of the insulator on the channel with PET-MAD, 10 runs (259 atoms): 923 to 1,930 s each on 16 vCPUs (AMD EPYC).", "r²SCAN relaxation of the stack in our DFT code, 10 runs (259 atoms): 457 to 975 s each on 16 vCPUs (Intel Xeon)."]}